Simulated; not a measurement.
{"formula": "Na3Ca2RhO6", "space_group": "C2/m", "property": "band gap", "method": {"name": "HSE06, without phonons or spin–orbit coupling", "program": "dft", "known_error": "In our one test on a magnet of a 4d or 5d metal HSE06's gap was about 2 eV wider than the measured one, and in 44 magnetic insulators of 3d metals it missed by 0.7 eV on average."}, "notes": ["Whether the gap is direct is judged in the zone of the magnetic cell, which is twice as large as the crystal's primitive cell and folds its bands.", "The remaining notes are on the crystal's structure and ground state.", "r²SCAN can choose the wrong magnetic order, or give one to a crystal that really has none."], "caution": "Some of these results are doubtful; see the notes after them.", "structure": {"cell": {"a": 5.652, "b": 9.797, "c": 5.721, "beta": 109.16}, "sites": [["Na", "2a", 0, 0, 0], ["Na", "4g", 0, 0.337, 0], ["Ca", "4h", 0, 0.1694, 0.5], ["Rh", "2d", 0, 0.5, 0.5], ["O", "4i", 0.2849, 0, 0.7027], ["O", "8j", 0.2214, 0.3525, 0.7185]], "relaxed_in": "r²SCAN", "starting_structure": "a calculated one from the Alexandria database"}, "values": {"band_gap_eV": 1.76, "gap_type": "indirect", "least_direct_gap_eV": 1.8}, "ground_state": {"method": "r²SCAN", "program": "dft", "energy_above_hull_meV_per_atom": 16, "band_gap_eV": 0.39, "magnetic_order": "antiferromagnetic"}, "notes_on_the_results": {"notes": ["HSE06 can hold up moments and open a false gap in a compound of a 4d or 5d metal that is really a metal, as many ruthenates and molybdates are.", "The remaining notes are on the crystal's structure and ground state.", "The ground state leaves out spin–orbit coupling, which is strong on Rh, and can change or remove the moments, and with them the order and any gap."]}, "run_times": {"this_property": ["HSE06 single point with band energies (24 atoms, 30 k-points, bands at 12 k-points, spin-polarised): 68 s on 16 vCPUs (AMD EPYC)."]}}